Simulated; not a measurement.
{"formula": "Na2CeNpS4", "space_group": "P2/m", "property": "Bader charges", "method": {"name": "r²SCAN, with Bader's analysis of the density", "program": "our DFT code", "known_error": "In our tests on over 100 crystals, our DFT code's and VASP's mean charges of an element differed by 0.01 e in the median, and by about 0.3 e at most, in perchlorates, where our DFT code's match a calculation with all the electrons."}, "notes": ["A Bader charge is not an oxidation state: in a salt it's usually smaller, and in an alloy it also counts how the atoms share the space.", "Our own script averages the atoms' charges, and gives any maximum of the density on a bond between two like atoms of a non-metal or metalloid to those atoms.", "The values leave out spin–orbit coupling.", "The remaining notes are on the crystal's structure and ground state.", "r²SCAN leaves the 4f electron of trivalent Ce at the Fermi level, which can make an insulator a metal. A partly filled 4f shell has several states in r²SCAN, and a calculation can end in one that is up to 0.1 eV per atom above the lowest.", "A partly filled 5f shell has several states in r²SCAN, and a calculation can end in one that is up to 0.1 eV per atom above the lowest, with another gap and another ranking of the magnetic orders.", "The ground state's moments on neptunium are the spins alone, without the orbital moments that spin–orbit coupling brings. The real moments on neptunium, and their order, may be quite different, or they may vanish.", "r²SCAN puts the filled 5f levels of neptunium too high and the empty ones too low, so the real gap may be much wider than r²SCAN's.", "r²SCAN can choose the wrong magnetic order, or give one to a crystal that really has none."], "values": {"mean_charges_e": {"Na": 0.87, "Ce": 1.86, "Np": 1.89, "S": -1.37}, "mean_basin_volumes_Å3": {"Na": 9.7, "Ce": 20.3, "Np": 21.1, "S": 33.8}}, "structure": {"cell": {"a": 7.169, "b": 4.14, "c": 7.025, "beta": 109.93}, "sites": [["Na", "1a", 0, 0, 0], ["Na", "1e", 0.5, 0.5, 0], ["Ce", "1f", 0, 0.5, 0.5], ["Np", "1g", 0.5, 0, 0.5], ["S", "2m", 0.2483, 0, 0.7346], ["S", "2n", 0.2589, 0.5, 0.2677]], "relaxed_in": "r²SCAN", "starting_structure": "a calculated one from the Alexandria database"}, "ground_state": {"method": "r²SCAN", "program": "our DFT code", "energy_above_hull_meV_per_atom": 0, "magnetic_order": "antiferromagnetic"}, "run_times": {"this_property": ["Our DFT code, r²SCAN single point with Bader charges (16 atoms, 5×5×5 k-mesh, spin-polarised): 10 min on 16 vCPUs (Intel Xeon)."]}}